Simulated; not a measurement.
{"material": "monolayer PtS₂ on Fe(110)", "family": "contacts to monolayer semiconductors", "design": {"channel": "PtS2", "contact": "Fe", "face": null}, "method": "r²SCAN+rVV10 with PAW at 420 eV and 0.1 eV of Gaussian smearing relaxes one sheet on a slab at least 6.5 Å thick, from a structure that the learned potential PET-MAD has chosen and relaxed. A metal's values are the mean of two thicknesses. The free sheet's band edges are HSE06's, with spin–orbit shifts from r²SCAN in VASP.", "check_against_measurements": {"summary": "Against published spectra of 18 monolayers on clean conductors (such as those of Bruix et al.), hole barriers were 0.20 eV off (root mean square, and 0.64 at worst), and the change from one channel to another 0.13 eV off, while three monolayer transistors' electron barriers (Xing et al. and Liu et al.) were 0.16 to 0.63 eV under the calculated ones. The change from one contact to another is much less sure: in those spectra it was 0.23 eV off, no better than predicting no change (0.20), and in devices, mostly of thicker flakes that were calculated as one sheet, it was 0.34 eV off against 0.42, a gain that rests on one laboratory's series, with only 5 of 14 large calculated changes measured at half their size or more. One more measured contact gave no result, as its relaxation didn't settle. A later comparison, with one spectrum each of MoSSe, WSSe, PtTe₂, phosphorene, arsenene and PbI₂ (such as that of Sakano et al.), was worse: their hole barriers were 0.38 eV off (0.73 for phosphorene), and a change of channel 0.41 eV, against 0.73 for predicting none. Beyond those, only the dichalcogenides of Mo and W, PtSe₂, InSe and GaSe were compared. The other properties, the metallic compounds and most of the other contacts weren't.", "properties": {"electron barrier": {"bar": "missed, with an error of 0.23 eV in a change of contact in spectra, against 0.20 for predicting no change, though it met the bar in devices and, over all the spectra, for a change of channel", "least_change_taken_as_resolved": "0.45 eV"}, "hole barrier": {"bar": "missed, with an error of 0.23 eV in a change of contact in spectra, against 0.20 for predicting no change, though it met the bar in devices and, over all the spectra, for a change of channel", "least_change_taken_as_resolved": "0.45 eV"}}, "failed": {"a barrier's change between two contacts, against spectra": "an error in a change of 0.23 eV, against a bar of 0.40 and 0.20 for predicting no change, though it beat that against devices"}}, "no_result": "The atoms were still rearranging after 30 steps of relaxation.", "run_times": ["starting structure from the learned potential PET-MAD, 2 runs (99 to 114 atoms): 65 to 131 s each on 16 vCPUs (AMD EPYC).", "r²SCAN+rVV10 relaxation in our DFT code, 6 runs (99 to 114 atoms): 5,405 to 5,893 s each on 60 vCPUs (AMD EPYC, Intel Xeon)."]}